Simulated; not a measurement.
{"formula": "Nb5Ga2Al", "space_group": "I4/mcm", "property": "electric field gradients and quadrupole couplings", "method": {"name": "r²SCAN", "program": "dft", "known_error": "In our tests on 74 crystals, 83 quadrupole couplings of various elements lay typically 10% from the measured ones, and within 25% four times in five, though small ones can be far off."}, "notes": ["The gradients are for atoms at rest. Vzz is the tensor's principal value of largest size. A coupling is the size of eQVzz/h, for the isotope's tabulated quadrupole moment Q (Stone, IAEA, INDC(NDS)-0833, 2021). A site's number counts its element's sites in the structure's order."], "caution": "Some of these results are doubtful; see the notes after them.", "values": {"sites": {"Nb1": {"Vzz_1e21_V_per_m2": 4.57, "asymmetry": 0.0, "isotope": "93Nb", "quadrupole_coupling_size_MHz": 35.3, "highest_NQR_line_MHz": 5.89}, "Nb2": {"Vzz_1e21_V_per_m2": -1.57, "asymmetry": 0.77, "isotope": "93Nb", "quadrupole_coupling_size_MHz": 12.1, "highest_NQR_line_MHz": 1.93}, "Ga": {"Vzz_1e21_V_per_m2": -4.93, "asymmetry": 0.4, "isotope": "69Ga", "quadrupole_coupling_size_MHz": 20.4, "highest_NQR_line_MHz": 10.5}, "Al": {"Vzz_1e21_V_per_m2": 0.27, "asymmetry": 0.0, "Vzz_axis": "along c (towards a neighbouring Nb)", "isotope": "27Al", "quadrupole_coupling_size_MHz": 0.959, "highest_NQR_line_MHz": 0.288}}}, "structure": {"cell": {"a": 6.8, "c": 11.818}, "sites": [["Nb", "4c", 0, 0, 0], ["Nb", "16l", 0.1636, 0.6636, 0.1553], ["Ga", "8h", 0.3671, 0.8671, 0], ["Al", "4a", 0, 0, 0.25]], "relaxed_in": "r²SCAN", "starting_structure": "a calculated one from the Alexandria database"}, "ground_state": {"method": "r²SCAN", "program": "dft", "energy_above_hull_meV_per_atom": 46, "magnetic_order": "none"}, "notes_on_the_results": {"notes": ["By Löwdin's projections, Al's p orbital along the axis of Vzz holds 0.83 electrons, and the two across it 0.81 each on average. These counts move charge from anions to cations, so they compare only between sites with like neighbours, and to about 0.03 electron. In our tests an imbalance of under 0.2 electron followed the gradient poorly.", "At Nb1, Nb2 and Ga, a coarser mesh of k-points may change the gradient by up to a quarter, or by 0.04 × 10²¹ V/m² where it is small."]}, "run_times": {"this_property": ["r²SCAN single point with electric field gradients (16 atoms, 800 k-points): 19 s on 16 vCPUs (Intel Xeon).", "r²SCAN single point with electric field gradients (16 atoms, 300 k-points): 42 s on 4 vCPUs (Intel Xeon).", "r²SCAN single point (16 atoms, 300 k-points): 63 s on 4 vCPUs (Intel Xeon).", "Together these used 12 vCPU-minutes."]}}